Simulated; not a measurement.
{"molecule": "TaH3", "what": "The cross section and rate for the ionisation of tantalum trihydride by electrons, with its polarisability, in the gas", "formula": "H3Ta", "about": "Each species is calculated as one molecule in vacuum, in its lowest form found. Molecules are chosen to fill series, and some have never been made.", "series": ["The ions of MH3, in the gas", "The ions of TaH2X, in the gas", "The ions of TaX3, in the gas", "The ions of TaHₙ, in the gas", "The ions of TaH₃₋ₙFₙ, in the gas", "The ions of TaH₃₋ₙClₙ, in the gas"], "method": {"structure": "The lowest form found of the neutral, a triplet, from starts that the learned potential OrbMol-v2 proposed. It was relaxed in ωB97X-D3(BJ), in PySCF.", "cross_section": "The binary-encounter-Bethe (BEB) model of Kim and Rudd (Phys. Rev. A 50, 3954), a formula with no fitted constant, on the binding and kinetic energies of Hartree–Fock orbitals from PySCF 2.15.1. Those are in def2-TZVP. The level with the largest share (100%) of the orbital that ωB97X-D3(BJ)'s ion lacks is moved to ωB97M-V's vertical ionisation energy, as is any that lies above that, and the others keep Hartree–Fock's energies, which are often too deep. The rates depend strongly on those levels, so they're rougher than the peak. It's the total over all the ions that a collision gives, but leaves out excitation followed by autoionisation. Orbitals of like energies are listed together. Atoms beyond Ne have that basis uncontracted, and SBKJC core potentials, after Huo and Kim (Chem. Phys. Lett. 319, 576). Ionisation from those cores is left out.", "on_G₀W₀'s_levels": "The same sum, on ωB97X-D3(BJ)'s orbitals in that basis, with their binding energies from PySCF's G₀W₀ (density-fitted, by analytic continuation), and with no level moved. Each estimates a band of the photoelectron spectrum, without spin–orbit coupling, though beyond about 20 eV a real band often breaks up into satellites. Levels that DFT puts deeper than 40 eV only keep DFT's energies, and are marked so. A level's make-up is Löwdin's, in the free atoms' orbitals. Each spin has levels of its own, which only roughly stand for the ion's multiplets.", "dipole_and_polarisability": "ωB97M-V without its VV10 term, in PySCF, with all electrons in x2c-TZVPPall and diffuse functions. The polarisability is the electronic part alone, from the dipole in small static fields."}, "checks_against_measurements": ["On 1 measured peak cross section of a transition metal's compound, BEB on Hartree–Fock's levels is off by 0.30 Å² (2.0%), but that is too few to judge. BEB on G₀W₀'s levels is off by 9.7%.", "The rates, and the cross sections away from the peak, aren't checked.", "On 23 measured first photoelectron bands of transition metals' compounds (mostly closed shells), G₀W₀ is off by a mean of 0.25 eV (2.6%) and at most 0.7 eV, which passes the limit of 5% that was set beforehand. Their deeper levels aren't checked.", "On 16 measured polarisabilities (of hydrides, halides, three metallocenes and OsO4), ωB97M-V is off by a mean of 0.31 Å³ (3.6%), which passes the limit of 6% that was set beforehand, as do its trends. It had no case like this one, so this counts as unchecked."], "vertical_ionisation_energy_eV": {"ωB97M-V": 7.94, "PBE0-D3(BJ)": 7.99, "r²SCAN-D4": 8.02, "B2GP-PLYP-D3(BJ)": 7.89, "CCSD(T)": 7.9}, "Hartree–Fock_orbitals_[binding_eV,kinetic_eV,electrons]": [[9.2, 31.4, 1], [9.3, 39.4, 1, "moved to the ionisation energy"], [11.6, 19.2, 3], [11.7, 20.6, 1], [13.3, 15.3, 2], [47.5, 47.3, 2], [48.7, 46.7, 1], [50.3, 46.3, 2], [51.2, 45.5, 1], [87.3, 36.2, 1], [89.0, 35.6, 1]], "BEB_cross_section_Å²": {"8 eV": 0.00555, "10 eV": 0.272, "12 eV": 0.722, "15 eV": 2.05, "20 eV": 3.93, "30 eV": 5.92, "50 eV": 6.94, "70 eV": 6.94, "100 eV": 6.47, "200 eV": 4.89, "500 eV": 2.78, "1000 eV": 1.66}, "its_peak": {"eV": 59, "Å²": 7.0}, "BEB_rate_coefficient_for_Maxwellian_electrons_m³_per_s": {"kT = 2 eV": {"value": 4.2e-16, "with_the_methods'_highest_and_lowest_ionisation_energies": [4.1e-16, 4.3e-16]}, "kT = 3 eV": {"value": 2.8e-15, "with_the_methods'_highest_and_lowest_ionisation_energies": [2.7e-15, 2.8e-15]}, "kT = 5 eV": {"value": 1.5e-14, "with_the_methods'_highest_and_lowest_ionisation_energies": [1.5e-14, 1.5e-14]}, "kT = 10 eV": {"value": 6.3e-14, "with_the_methods'_highest_and_lowest_ionisation_energies": [6.3e-14, 6.3e-14]}}, "on_G₀W₀'s_levels": {"G₀W₀_levels_[binding_eV,kinetic_eV,electrons,make-up]": [[7.7, 38.3, 1, "98% Ta 5d"], [8.3, 31.7, 1, "76% Ta 5d, 21% Ta 6s"], [11.0, 20.3, 3, "69% H 1s, 26% Ta 5d"], [11.1, 21.6, 1, "64% H 1s, 33% Ta 5d"], [12.6, 15.3, 2, "54% H 1s, 34% Ta 6s"], [43.9, 47.0, 2, "99% Ta 5p", "DFT's"], [45.3, 46.4, 4, "98% Ta 5p", "DFT's"], [79.3, 36.5, 2, "98% Ta 5s", "DFT's"]], "BEB_cross_section_Å²": {"8 eV": 0.0305, "10 eV": 0.433, "12 eV": 1.1, "15 eV": 2.62, "20 eV": 4.61, "30 eV": 6.65, "50 eV": 7.65, "70 eV": 7.6, "100 eV": 7.06, "200 eV": 5.29, "500 eV": 2.99, "1000 eV": 1.79}, "its_peak": {"eV": 57, "Å²": 7.7}, "BEB_rate_coefficient_for_Maxwellian_electrons_m³_per_s": {"kT = 2 eV": 6e-16, "kT = 3 eV": 3.6e-15, "kT = 5 eV": 1.8e-14, "kT = 10 eV": 7.3e-14}, "agreement": "Its first level, at 7.71 eV, is 3% below ωB97M-V's vertical ionisation energy without its spin–orbit shift. Its peak is 10% above that on Hartree–Fock's levels, and its rate at kT = 3 eV is 31% above theirs."}, "in_ωB97M-V": {"dipole_moment_D": 0.14, "mean_polarisability_Å³": 8.15}, "atoms_in_ωB97X-D3(BJ)_Å": "Ta 0.000 0.000 0.000; H -0.355 0.868 -1.544; H -1.217 -0.158 1.298; H 1.589 -0.751 0.319", "run_times": ["ωB97X-D3(BJ) relaxations of a neutral species, with its vibrations, and its single points in four functionals and with spin–orbit coupling, and its ions at that structure, its Hartree–Fock orbitals and its dipole in small fields, in PySCF (4 atoms): 232 s on 4 vCPUs (AMD EPYC).", "ωB97X-D3(BJ) single points of a neutral and its cation, with the neutral's Hartree–Fock orbitals and G0W0 levels, in PySCF (4 atoms): 19 s on 4 vCPUs (Intel Xeon)."]}